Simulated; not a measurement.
{"formula": "HfPdSn", "space_group": "F-43m", "property": "barrier to an atom's migration", "of": {"atom": "Hf", "mechanism": "vacancy", "path": "the easiest"}, "method": {"name": "HSE06 in a supercell, on paths from nudged elastic bands in the learned potential PET-MAD", "program": "The DFT code, with UPET 0.3.1 and ASE 3.30 for the paths", "known_error": "In our tests on 21 barriers of charged defects in insulators, nearly all of them vacancies, HSE06 missed the measured one by 0.16 eV on average and was too low in 17, where r²SCAN missed by 0.13 eV; none of those defects was neutral."}, "notes": ["The barrier is the least energy, above the lowest form of one isolated vacancy, at which the hops that were found join into an endless path. The energy to make the vacancy, its binding to other defects, and zero-point motion are left out.", "The potential's own figures and the size corrections come from structures that the learned potential PET-MAD relaxed and DFT didn't. The potential was trained on r²SCAN.", "Each energy has its own size correction, for the strain between the defect and its periodic copies, which the potential finds in a cell of 192 atoms.", "HSE06 samples the supercell's whole zone with a mesh of 8 k-points.", "For such a defect a potential can be much farther from DFT than for a simple ion in a salt.", "The search follows a limited number of forms and hops, and can miss a lower path.", "Fixed settings of the search for hops, unless a run says otherwise: BFGS relaxes the defect's forms to 0.015 eV/Å or for 150 steps, whichever comes first. Each hop is first relaxed halfway along, in up to 5 of the roomiest ways past the atoms in between. Only hops that may bear on a barrier, and a few more, get a band, by one of those ways. Another way gets one only if its middle lies below that band's top, so a lower way can be missed. A band starts with 5 to 9 images between its ends, and has springs of 1 eV/Å² and the improved tangent. FIRE moves it to 0.3 eV/Å or for 25 steps, and then, with its top image climbing and looser limits for the others, to 0.04 eV/Å or for 80 steps. A band that passes a resting place is split there. A top image that hasn't settled is then moved on its own, by BFGS. A hop is given up if its ends relax to other places, if over 0.12 eV/Å is left on its top image, or if an atom jumps over 2.2 Å between images. In a larger cell BFGS relaxes each form and saddle to 0.01 eV/Å or for 110 steps, with a saddle kept from moving along its unstable mode, or along its band if none is found. It counts as lost there if its fastest atom's distance to one of its 4 nearest neighbours changes by over 0.3 Å. Any band still running 120 minutes into the search is stopped, and so is any relaxation at 180 minutes.", "Fixed settings of the denser bands in PET-MAD: up to 12 hops that still have no saddle, and may decide the easiest path or the barrier that was asked for, get such bands from two starts, and keep the lower. Those have 7 to 35 images between their ends, whatever number the run has set, and springs of 5 eV/Å². FIRE moves them whole for up to 250 steps, and only then do their top images climb, by BFGS. They are given up 220 minutes into the search, and in this potential the search's other two limits on time are 180 minutes longer than usual.", "Fixed settings of DFT's correction of a hop: it takes up to 10 quasi-Newton steps, which start from the potential's force constants and move no atom over 0.2 Å. They end once the next is predicted to change the energy by under 0.02 eV, or 0.06 after the last that is allowed, and that change is added. A saddle whose first forces reach 0.15 eV/Å (rms) is also tested by a step off it, if any step is left. HSE06 takes its own such steps after the semilocal functional's, from that one's geometry and force constants wherever it has settled the cell.", "The values leave out spin–orbit coupling.", "The remaining notes are on the crystal's structure and ground state.", "In an intermetallic compound, boride, carbide or silicide of a transition metal, the gap in r²SCAN can be too wide as well as too narrow."], "caution": "Some of these results are doubtful; see the notes after them.", "structure": {"cell": {"a": 6.323}, "sites": [["Hf", "4a", 0, 0, 0], ["Pd", "4c", 0.25, 0.25, 0.25], ["Sn", "4b", 0.5, 0.5, 0.5]], "relaxed_in": "r²SCAN", "starting_structure": "a measured one from the Crystallography Open Database"}, "values": {"barrier_by_its_own_sites_alone_eV": 2.68, "path_crosses_the_crystal": "in all three directions", "hops_calculated_in_DFT": [{"between": "two Hf sites", "length_Å": 4.47, "direction": "along ⟨110⟩", "saddle_above_the_lowest_form_eV": 2.68}], "neighbours_of_the_moving_atom": {"at_the_limiting_saddle": "3 Pd at 2.63 to 2.75 Å and 3 Sn at 2.76 to 2.84 Å", "nearest_other_atom_there": "Hf at 3.27 Å", "nearest_Pd_there_had_they_not_moved": "2.60 to 2.76 Å", "nearest_Pd_when_it_is_on_its_lattice_site": "4 at 2.74 Å"}, "size_correction_in_the_barrier_eV": -0.05, "by_the_learned_potential_alone": {"barrier_by_its_own_sites_alone_eV": 2.81, "energies_along_the_limiting_hop_without_size_correction_eV": [0.0, 0.8, 2.25, 2.85, 2.72, 2.55, 2.71, 2.86, 2.28, 0.82, 0.0], "limiting_hop_bows_by_Å": 1.2}}, "ground_state": {"method": "r²SCAN", "program": "dft", "energy_above_hull_meV_per_atom": 0, "magnetic_order": "none"}, "notes_on_the_results": {"notes": ["Only hops between Hf's own sites were tried, and the limiting one is 4.47 Å long, while Sn has like sites 3.16 Å from them. A path by way of those is probably lower, so this needn't be Hf's real barrier. In three zinc-blende alloys, an ion's barrier by such long hops was 1.7 to 2.3 times that by short ones, at a composition where it had most of the sites.", "The supercell has 48 atoms and repeats every 11.0 Å, with the crystal's lattice held. The supercell is neutral, but its vacancy may pass charge to the crystal's bands, and a real one may be charged. The lattice is r²SCAN's, and HSE06's own could give another barrier.", "For the vacancy, DFT's energy is that of a structure which the potential relaxed and DFT didn't, since DFT's forces on it were already small.", "In the potential, and before any correction for the cell's size, the limiting hop has a resting place on the way, 0.31 eV below the saddle.", "For comparison, r²SCAN by the DFT code puts the limiting saddle 2.61 eV above the same form of the vacancy, with the same correction for the cell's size, where HSE06 has 2.68. r²SCAN's forces were already small for the vacancy, which it left as the potential had relaxed it.", "With the vacancy at rest the supercell has an empty level that doesn't lie clearly above the crystal's valence band, so the vacancy itself may be charged. A band's carriers are described poorly by so few k-points, which can shift the barrier.", "The vacancy and the saddle were both started with a spin, and ended with none.", "On the vacancy as the potential had relaxed it, HSE06 found forces of 0.04 eV/Å (rms), for which the change from relaxing, under 0.02 eV, was only estimated. On the saddle as r²SCAN had relaxed it, HSE06 found forces of 0.04 eV/Å (rms), for which the change from relaxing, under 0.02 eV, was only estimated.", "Of 2 candidate hops, the potential has a finished band for 1. Those with no finished band include one of 6.32 Å along ⟨100⟩, whose roughly relaxed middle lies at 3.74 eV.", "In the supercell the potential has 2.86 eV for the saddle that limits its own easiest path, and on the same structures, with no atom moved, a second potential, PET-OMat, has 2.54 eV."]}, "run_times": {"this_property": ["HSE06 single point (3 atoms, 5×5×5 k-mesh): 10 s on 16 vCPUs (AMD EPYC).", "HSE06 single point, 2 runs (47 atoms, 2×2×2 k-mesh, spin-polarised): 3.2 to 3.4 min each on 32 vCPUs (AMD EPYC).", "r²SCAN single point, 2 runs: 4 s (3 atoms, 5×5×5 k-mesh) and 67 s (47 atoms, 2×2×2 k-mesh, spin-polarised) on 4 vCPUs (AMD EPYC).", "r²SCAN single point, 2 runs (47 atoms, 2×2×2 k-mesh, spin-polarised): 42 to 47 s each on 16 vCPUs (AMD EPYC).", "The learned potential PET-MAD, relaxations and nudged elastic bands for a vacancy's hops, then single points of the smaller cell in PET-OMat (47 atoms, at least 1 path, minima and saddles relaxed again with 191 atoms): 7.2 min on 16 vCPUs (AMD EPYC).", "The learned potential PET-MAD, finite-difference Hessian to precondition DFT's steps, 2 runs (47 atoms): 31 to 34 s each on 4 vCPUs (AMD EPYC).", "Together these used 6.0 vCPU-hours."]}}